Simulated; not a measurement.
{"step": "Ru(cyclo[C(CHCH3)CHCHCHCH])* → Ru* + cyclo[C(CHCH3)CHCHCHCH]*", "face": "Ru(10-11)", "about": "Part of a network of reactions for the thermal atomic layer deposition of Ru on itself. The slab was cut from the crystal at rev-vdW-DF2's lattice (a = 2.711, c = 4.276 Å), and is 6.5 Å thick, with its lowest 50% of atoms held. In rev-vdW-DF2 its surface energy is 10% above that of the lowest face that was tried, (0001). In rev-vdW-DF2's tests of this slab with Cl, CO and an adatom, a finer k-mesh than the energies' moved an energy of adsorption by up to 0.02 eV (1.0%), a wider cell (where the site was the same) by 0.008 eV (0.4%), and more held layers by 0.09 eV (4.8%), where the percentages are of those energies' mean size.", "method": "Plane-wave PAW DFT in our DFT code. rev-vdW-DF2 made the structures and vibrations, from starts that learned potentials proposed, and r²SCAN+rVV10, optB88-vdW and RPBE are single points on those structures. optB88-vdW is close kin to rev-vdW-DF2, so their agreement shows little, and RPBE has no dispersion, so it binds large fragments too weakly. A star marks what is adsorbed. Each fragment is alone in its cell on a clean face, where a film that grows is crowded and rough. Energies are electronic, with no zero-point energy unless they say so. The slab is Ru56, with its lowest 28 atoms held, in a cell of 0.93 nm² by 25 Å, with a dipole correction. Its k-mesh is 2×2 shifted for structures and 3×3 for energies, which are extrapolated from a Gaussian smearing of 0.2 eV. Each energy had a search for lower electronic states. rev-vdW-DF2's also tested for a magnet, and the other methods have spin only where it found one. Wavenumbers are with the slab held still, so by the reduced mass the stretch of a bond to one of its atoms is too low, by up to about half where that atom is much the lighter. Reactants and products are each at their lowest found, and apart, from runs that aren't among those timed here. Atoms count as bonded within 1.22 times the sum of their covalent radii plus 0.1 Å, and hollows of different stacking aren't told apart.", "search": "The learned potential PET-MAD began 32 scans, and refined the lowest, which it also tried at 24 other places. Another learned potential climbed from 32 copies of the lowest tops. DFT tried 3 of the lowest paths, and a lower one may exist. Moves between sites and conformers are taken to be faster than the step. One calculator jumped between all these structures, which is the likely cause of any warning on its trajectory's energy.", "known_errors": ["Against 15 barriers of small molecules on Ru, Rh, Ir and NiAl, derived from measurements (three are those of functionals that match molecular beams, one of them RPBE), the mean absolute error was 0.41 eV (46% of the mean size) in rev-vdW-DF2, 0.50 (55%) in r²SCAN+rVV10, 0.35 (39%) in optB88-vdW and 0.16 (18%) in RPBE. On average rev-vdW-DF2 put the 7 from the gas 0.56 eV (77%) too low, the 5 splittings on the surface 0.29 eV (31%) too low and the 3 recombinations 0.28 eV (22%) too high. In rev-vdW-DF2, 29 differences between them of over 0.2 eV (0.87 on average) were 58% off, and 86% had the right sign. So rev-vdW-DF2 missed our pass mark (0.2 eV and 25%, with differences under 50% off and 85% right in sign). RPBE met it. Trends between faces are barely tested. No measured case had a halogen, a precursor or a large ligand, or was on Mo or a silicide.", "In all 26 whole reactions that were checked against tabulated enthalpies (of metal halides, carbonyls and RuO₄), all four methods put the way from the gaseous precursor to the film too far uphill, by a mean 1.6 to 1.9 eV a molecule (47% to 57% of the mean size). Their spread doesn't show this error, and how it's shared among the steps is unknown.", "A random 162 steps were searched again on PET-MAD alone, about three times as hard and from another seed. In rev-vdW-DF2 its top was over 0.1 eV lower (about 14% of a typical barrier) in 24, and that much higher in 11. Only 10 of the lower ones were converged saddles that lead to the products, and those were at most 0.5 eV lower.", "As a test of the program alone, VASP made r²SCAN+rVV10 single points on the same structures for 1099 steps of smaller fragments without spin. Its barriers differed from our DFT code's by a mean 0.004 eV (0.6% of their mean size), and by at most 0.03."], "outcome": "The top is a saddle that was converged on DFT's forces, with a negative curvature along its mode. DFT relaxations from its two sides gave the structures before and after it. Those could stop at 0.05 eV/Å, so either may be a shelf and no true minimum.", "top_above_the_reactants_eV": {"rev-vdW-DF2": 0.27, "r²SCAN+rVV10": 0.26, "optB88-vdW": 0.34, "RPBE": 0.49, "range": "0.23 eV, 68% of their mean size (0.08 eV without RPBE)"}, "reaction_energy_eV": {"rev-vdW-DF2": -0.27, "r²SCAN+rVV10": -0.29, "optB88-vdW": -0.2, "RPBE": -0.06, "range": "0.23 eV, 112% of their mean size (0.09 eV without RPBE)", "signs": "agree"}, "rates": {"about": "By transition-state theory, at kT/h over the highest in free energy of the top and the two sides, with no tunnelling, diffusion or count of equivalent paths. Where two fragments meet, a constant is per site, and is to be multiplied by both coverages. The adsorbate's atoms vibrate harmonically on a rigid slab, with imaginary modes and those under 50 cm⁻¹ raised to that, which understates the entropy of what is loosely bound.", "°C": [200, 300, 400], "forward": {"rev-vdW-DF2_zero_point_change_to_the_top_eV": -0.03, "rev-vdW-DF2_prefactor_over_the_top_at_300_°C_per_s": "5.3e+12", "log10_rate_constant_per_s": {"rev-vdW-DF2": [10.1, 10.6, 10.9], "r²SCAN+rVV10": [10.3, 10.7, 11.1], "optB88-vdW": [9.4, 10.0, 10.4], "RPBE": [7.8, 8.7, 9.3], "range": [2.5, 2.0, 1.8], "range_without_RPBE": [0.9, 0.7, 0.7]}}, "backward": {"rev-vdW-DF2_zero_point_change_to_the_top_eV": -0.01, "rev-vdW-DF2_prefactor_over_the_top_at_300_°C_per_s": "6.0e+12", "log10_rate_constant_per_s": {"rev-vdW-DF2": [7.0, 8.1, 8.8], "r²SCAN+rVV10": [7.1, 8.1, 8.8], "optB88-vdW": [7.1, 8.1, 8.9], "RPBE": [7.0, 8.1, 8.8], "range": [0.1, 0.0, 0.1], "range_without_RPBE": [0.1, 0.0, 0.1]}}}, "in_rev-vdW-DF2": {"apart": {"Ru(cyclo[C(CHCH3)CHCHCHCH])*": "Ru to 4 Ru; C to 1 Ru (×3); C to 2 Ru", "Ru*": "Ru to 4 Ru", "cyclo[C(CHCH3)CHCHCHCH]*": "C to 1 Ru (×4); C to 2 Ru (×2)"}, "along_the_path": {"before": {"eV_against_the_top_on_the_structures_mesh": -0.22, "parting_Ru1–C6_Å": 2.13, "bonded": "Ru to 5 Ru; C to 1 Ru (×3); C to 2 Ru (×2)"}, "top": {"eV_against_the_top_on_the_structures_mesh": 0.0, "parting_Ru1–C6_Å": 2.32, "bonded": "Ru to 5 Ru; C to 1 Ru (×3); C to 2 Ru (×3)"}, "after": {"eV_against_the_top_on_the_structures_mesh": -0.25, "parting_Ru1–C6_Å": 3.51, "bonded": "Ru to 4 Ru; C to 1 Ru (×6)"}}, "at_the_top": {"bonds_to_the_slab_Å": {"Ru1–Ru(s)": [2.35, 2.36, 2.72, 2.73, 3.04], "C6–Ru(s)": [2.52], "C8–Ru(s)": [2.18], "C9–Ru(s)": [2.13], "C11–Ru(s)": [2.31, 2.45], "C13–Ru(s)": [2.37, 2.41], "C15–Ru(s)": [2.33, 2.46]}, "own_bonds_Å": {"Ru1–C6": 2.32, "C2–C6": 1.52, "C6–C8": 1.45, "C8–C9": 1.47, "C9–C11": 1.46, "C11–C13": 1.48, "C8–C15": 1.47, "C13–C15": 1.48}, "bader_charge_e": -0.6, "bader_charges_e": {"Ru1": 0.03, "C2": 0.03, "C6": -0.17, "C8": -0.1, "C9": -0.13, "C11": -0.16, "C13": -0.17, "C15": -0.17}, "work_function_eV": {"clean": 5.2, "with_it": 3.99}, "d_band_centre_of_the_bonded_atoms_when_clean_eV": -1.38, "largest_move_of_a_slab_atom_Å": 0.21, "wavenumbers_cm-1": "154i 66 102 115 150 172 188 199 210 251 267 333 392 447 549 563 599 724 735 766 788 815 862 873 918 939 961 1015 1018 1044 1136 1189 1212 1249 1277 1290 1352 1378 1414 1424 2740 2891 2947 2988 3000 3048 3076 3083", "structure_Å": "Ru1 0.00 0.00 1.41; C2 2.21 1.35 3.25; H3 2.61 1.22 4.27; H4 1.27 1.91 3.32; H5 2.92 1.98 2.69; C6 2.01 0.01 2.57; H7 1.29 -0.66 3.11; C8 3.15 -0.77 2.15; C9 3.19 -2.24 2.12; H10 2.52 -2.84 2.74; C11 4.57 -2.64 1.85; H12 4.97 -3.58 2.25; C13 5.40 -1.43 1.75; H14 6.38 -1.40 2.24; C15 4.50 -0.26 1.88; H16 4.86 0.67 2.32; Ru(s) 0.64 1.49 -0.30; Ru(s) 0.63 -1.53 -0.27; Ru(s) -1.93 -1.40 0.07; Ru(s) 2.77 0.03 0.16; Ru(s) -1.95 1.34 0.08; Ru(s) 2.89 -2.80 0.08; Ru(s) 5.57 -2.74 -0.23; Ru(s) 5.51 -0.03 -0.22"}}, "doubts": ["Some of these results are doubtful; see the notes after them."], "notes_on_the_results": {"doubts": ["Ru(cyclo[C(CHCH3)CHCHCHCH])* has a ring that lies on the slab, and holds its Ru by only one carbon, so it's well on the way to splitting."]}, "run_times": ["a search for a fragment's poses with the learned potential PET-MAD (72 atoms): 540 s on 16 vCPUs (AMD EPYC).", "a search for a step's saddles with the learned potential PET-MAD (72 atoms): 1,202 s on 16 vCPUs (AMD EPYC).", "rev-vdW-DF2 search for a saddle and its ends in our DFT code, with the learned potential PET-MAD choosing the steps, 2 runs (72 atoms): 350 to 701 s each on 16 vCPUs (AMD EPYC).", "rev-vdW-DF2 relaxation of a slab in our DFT code (56 atoms): 27 s on 16 vCPUs (AMD EPYC).", "rev-vdW-DF2 single point on a slab in our DFT code, with a search for lower electronic states, 3 runs (56 to 72 atoms): 19 to 386 s each on 16 vCPUs (AMD EPYC).", "r²SCAN+rVV10 single point on a slab in our DFT code, with a search for lower electronic states, 2 runs (56 to 72 atoms): 107 to 195 s each on 16 vCPUs (AMD EPYC).", "optB88-vdW single point on a slab in our DFT code, with a search for lower electronic states, 2 runs (56 to 72 atoms): 68 to 187 s each on 16 vCPUs (Intel Xeon).", "RPBE single point on a slab in our DFT code, with a search for lower electronic states, 2 runs (56 to 72 atoms): 29 to 83 s each on 16 vCPUs (AMD EPYC, Intel Xeon).", "searches for saddles and their ends with a learned potential, and not DFT (72 atoms): 9 s on one shared H100.", "rev-vdW-DF2 force constants of an adsorbate by finite differences in our DFT code, 3 runs (72 atoms): 426 to 729 s each on 16 vCPUs (AMD EPYC, Intel Xeon)."]}